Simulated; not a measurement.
{"series": "Ions by the loss of OMe from Zr(MeCp)ₙ(OMe), in the gas", "what_changes": "the number of MeCp ligands, n", "about": "These values are gathered from the members' own records, and the series may have further members that aren't given here. A pair of members is compared in the methods that have both. The methods disagree on it if two put it in opposite orders, each by more than any stated margin, and it's otherwise too close to tell if one is within that margin. Signs are counted likewise. A percentage is null where the mean size is within the margin. Agreement between methods doesn't show that they're right.", "quantities": [{"quantity": "the threshold at 0 K of dissociative attachment, with the electron on what is lost, in eV", "methods_and_checks": ["A threshold is the least energy that an electron has to bring for the parts at rest, with no barrier or resonance calculated, and a negative one means that the step gives out energy. Single points in PySCF, in a triple-zeta basis with diffuse functions (quadruple zeta for CCSD(T)), on ωB97X-D3(BJ) structures, with a shared spin–orbit shift and, unless the value is vertical, zero-point energy. A member may never have been made. Each ion has the lowest form that any start reached. Other isomers weren't searched for, and may lie lower. Thresholds of attachment aren't checked against measurements."], "members": [{"member": "e⁻ + Zr(OMe) → Zr + OCH3⁻", "note": "In the reference determinant of B2GP-PLYP-D3(BJ), Zr(OMe) is a mixture of spins (⟨S²⟩ is 0.95, against 0.75 for a pure doublet), which makes B2GP-PLYP-D3(BJ) less sure. One determinant may give only part of the spin–orbit lowering of the free Zr, so thresholds that produce it may be too high.", "ωB97M-V": 3.27, "PBE0-D3(BJ)": 3.33, "r²SCAN-D4": 3.31, "B2GP-PLYP-D3(BJ)": 3.33, "CCSD(T)": 3.4}, {"member": "e⁻ + Zr(MeCp)(OMe) → Zr(MeCp) + OCH3⁻", "note": "The methods disagree on the spin of Zr(MeCp): the doublet is lower in B2GP-PLYP-D3(BJ), by up to 0.07 eV. The relaxed Zr(MeCp) is taken as the quartet in every method. In B2GP-PLYP-D3(BJ), Zr(MeCp) slid away from the electronic state that it started in.", "ωB97M-V": 3.72, "PBE0-D3(BJ)": 3.57, "r²SCAN-D4": 3.59, "B2GP-PLYP-D3(BJ)": 4.03, "CCSD(T)": 3.85}, {"member": "e⁻ + Zr(MeCp)2(OMe) → Zr(MeCp)2 + OCH3⁻", "ωB97M-V": 3.34, "PBE0-D3(BJ)": 3.21, "r²SCAN-D4": 3.24, "B2GP-PLYP-D3(BJ)": 3.43}], "agreement": {"margin": 0.05, "all methods": {"on_each_member's_sign": {"agree": 3, "disagree": 0}, "on_each_pair's_order": {"agree": 2, "disagree": 1}}, "PBE0-D3(BJ) against ωB97M-V": {"on_each_member's_sign": {"agree": 3, "disagree": 0}, "on_each_pair's_order": {"agree": 2, "disagree": 1}, "mean_difference": -0.0733, "mean_absolute_difference_as_percent_of_the_mean_size": 3.3, "mean_absolute_difference_in_changes_between_members_as_percent_of_their_mean_size": 46.7}, "r²SCAN-D4 against ωB97M-V": {"on_each_member's_sign": {"agree": 3, "disagree": 0}, "on_each_pair's_order": {"agree": 2, "disagree": 1}, "mean_difference": -0.0633, "mean_absolute_difference_as_percent_of_the_mean_size": 2.6, "mean_absolute_difference_in_changes_between_members_as_percent_of_their_mean_size": 37.8}, "B2GP-PLYP-D3(BJ) against ωB97M-V": {"on_each_member's_sign": {"agree": 3, "disagree": 0}, "on_each_pair's_order": {"agree": 3, "disagree": 0}, "mean_difference": 0.153, "mean_absolute_difference_as_percent_of_the_mean_size": 4.5, "mean_absolute_difference_in_changes_between_members_as_percent_of_their_mean_size": 55.6}, "CCSD(T) against ωB97M-V": {"on_each_member's_sign": {"agree": 2, "disagree": 0}, "on_each_pair's_order": {"agree": 1, "disagree": 0}, "mean_difference": 0.13, "mean_absolute_difference_as_percent_of_the_mean_size": 3.7, "mean_absolute_difference_in_changes_between_members_as_percent_of_their_mean_size": 0.0}}}, {"quantity": "the threshold at 0 K of dissociative ionisation, in eV", "methods_and_checks": ["A threshold is the least energy that an electron has to bring for the parts at rest, with no barrier or resonance calculated, and a negative one means that the step gives out energy. Single points in PySCF, in a triple-zeta basis with diffuse functions (quadruple zeta for CCSD(T)), on ωB97X-D3(BJ) structures, with a shared spin–orbit shift and, unless the value is vertical, zero-point energy. A member may never have been made. Each ion has the lowest form that any start reached. Other isomers weren't searched for, and may lie lower. The check that follows covers only the members that are marked as within it. On 16 measured thresholds of dissociative ionisation (of halomethanes, three hydrides and three carbonyls), ωB97M-V is off by a mean of 0.25 eV (2.1%), which passes the limit of 3% that was set beforehand, as do its trends."], "members": [{"member": "e⁻ + Zr(OMe) → Zr⁺ + OCH3 + 2 e⁻", "note": "In the reference determinant of B2GP-PLYP-D3(BJ), Zr(OMe) is a mixture of spins (⟨S²⟩ is 0.95, against 0.75 for a pure doublet), which makes B2GP-PLYP-D3(BJ) less sure. One determinant may give only part of the spin–orbit lowering of the free Zr⁺, so thresholds that produce it may be too high.", "ωB97M-V": 11.29, "PBE0-D3(BJ)": 11.03, "r²SCAN-D4": 11.05, "B2GP-PLYP-D3(BJ)": 11.35, "CCSD(T)": 11.57}, {"member": "e⁻ + Zr(MeCp)(OMe) → Zr(MeCp)⁺ + OCH3 + 2 e⁻", "ωB97M-V": 10.42, "PBE0-D3(BJ)": 10.3, "r²SCAN-D4": 10.34, "B2GP-PLYP-D3(BJ)": 10.63, "CCSD(T)": 10.72}, {"member": "e⁻ + Zr(MeCp)2(OMe) → Zr(MeCp)2⁺ + OCH3 + 2 e⁻", "ωB97M-V": 9.81, "PBE0-D3(BJ)": 9.62, "r²SCAN-D4": 9.73, "B2GP-PLYP-D3(BJ)": 9.93}], "agreement": {"margin": 0.05, "all methods": {"on_each_member's_sign": {"agree": 3, "disagree": 0}, "on_each_pair's_order": {"agree": 3, "disagree": 0}}, "PBE0-D3(BJ) against ωB97M-V": {"on_each_member's_sign": {"agree": 3, "disagree": 0}, "on_each_pair's_order": {"agree": 3, "disagree": 0}, "mean_difference": -0.19, "mean_absolute_difference_as_percent_of_the_mean_size": 1.8, "mean_absolute_difference_in_changes_between_members_as_percent_of_their_mean_size": 9.5}, "r²SCAN-D4 against ωB97M-V": {"on_each_member's_sign": {"agree": 3, "disagree": 0}, "on_each_pair's_order": {"agree": 3, "disagree": 0}, "mean_difference": -0.133, "mean_absolute_difference_as_percent_of_the_mean_size": 1.3, "mean_absolute_difference_in_changes_between_members_as_percent_of_their_mean_size": 10.8}, "B2GP-PLYP-D3(BJ) against ωB97M-V": {"on_each_member's_sign": {"agree": 3, "disagree": 0}, "on_each_pair's_order": {"agree": 3, "disagree": 0}, "mean_difference": 0.13, "mean_absolute_difference_as_percent_of_the_mean_size": 1.2, "mean_absolute_difference_in_changes_between_members_as_percent_of_their_mean_size": 10.1}, "CCSD(T) against ωB97M-V": {"on_each_member's_sign": {"agree": 2, "disagree": 0}, "on_each_pair's_order": {"agree": 1, "disagree": 0}, "mean_difference": 0.29, "mean_absolute_difference_as_percent_of_the_mean_size": 2.7, "mean_absolute_difference_in_changes_between_members_as_percent_of_their_mean_size": 2.3}}}, {"quantity": "the threshold at 0 K of dissociative attachment, with the electron on what remains, in eV", "methods_and_checks": ["A threshold is the least energy that an electron has to bring for the parts at rest, with no barrier or resonance calculated, and a negative one means that the step gives out energy. Single points in PySCF, in a triple-zeta basis with diffuse functions (quadruple zeta for CCSD(T)), on ωB97X-D3(BJ) structures, with a shared spin–orbit shift and, unless the value is vertical, zero-point energy. A member may never have been made. Each ion has the lowest form that any start reached. Other isomers weren't searched for, and may lie lower. Thresholds of attachment aren't checked against measurements."], "members": [{"member": "e⁻ + Zr(OMe) → Zr⁻ + OCH3", "note": "In the reference determinant of B2GP-PLYP-D3(BJ), Zr(OMe) is a mixture of spins (⟨S²⟩ is 0.95, against 0.75 for a pure doublet), which makes B2GP-PLYP-D3(BJ) less sure. One determinant may give only part of the spin–orbit lowering of the free Zr⁻, so thresholds that produce it may be too high.", "ωB97M-V": 4.44, "PBE0-D3(BJ)": 4.1, "r²SCAN-D4": 4.02, "B2GP-PLYP-D3(BJ)": 4.64, "CCSD(T)": 4.63}, {"member": "e⁻ + Zr(MeCp)(OMe) → Zr(MeCp)⁻ + OCH3", "note": "In ωB97M-V, Zr(MeCp)⁻ is a mixture of spins (⟨S²⟩ is 2.19, against 2.00 for a pure triplet), and no energy is corrected for that.", "ωB97M-V": 4.53, "PBE0-D3(BJ)": 4.33, "r²SCAN-D4": 4.33, "B2GP-PLYP-D3(BJ)": 4.73, "CCSD(T)": 4.5}, {"member": "e⁻ + Zr(MeCp)2(OMe) → Zr(MeCp)2⁻ + OCH3", "ωB97M-V": 4.55, "PBE0-D3(BJ)": 4.17, "r²SCAN-D4": 4.12, "B2GP-PLYP-D3(BJ)": 4.57}], "agreement": {"margin": 0.05, "all methods": {"on_each_member's_sign": {"agree": 3, "disagree": 0}, "on_each_pair's_order": {"agree": 0, "disagree": 2, "too_close_to_tell": 1}}, "PBE0-D3(BJ) against ωB97M-V": {"on_each_member's_sign": {"agree": 3, "disagree": 0}, "on_each_pair's_order": {"agree": 2, "disagree": 0, "too_close_to_tell": 1}, "mean_difference": -0.307, "mean_absolute_difference_as_percent_of_the_mean_size": 6.8, "mean_absolute_difference_in_changes_between_members_as_percent_of_their_mean_size": 163.6}, "r²SCAN-D4 against ωB97M-V": {"on_each_member's_sign": {"agree": 3, "disagree": 0}, "on_each_pair's_order": {"agree": 2, "disagree": 0, "too_close_to_tell": 1}, "mean_difference": -0.35, "mean_absolute_difference_as_percent_of_the_mean_size": 7.8, "mean_absolute_difference_in_changes_between_members_as_percent_of_their_mean_size": 209.1}, "B2GP-PLYP-D3(BJ) against ωB97M-V": {"on_each_member's_sign": {"agree": 3, "disagree": 0}, "on_each_pair's_order": {"agree": 1, "disagree": 1, "too_close_to_tell": 1}, "mean_difference": 0.14, "mean_absolute_difference_as_percent_of_the_mean_size": 3.1, "mean_absolute_difference_in_changes_between_members_as_percent_of_their_mean_size": 163.6}, "CCSD(T) against ωB97M-V": {"on_each_member's_sign": {"agree": 2, "disagree": 0}, "on_each_pair's_order": {"agree": 0, "disagree": 1}, "mean_difference": 0.08, "mean_absolute_difference_as_percent_of_the_mean_size": 2.5, "mean_absolute_difference_in_changes_between_members_as_percent_of_their_mean_size": 244.4}}}]}